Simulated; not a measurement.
{"formula": "CsCuS4", "space_group": "P2_12_12_1", "property": "Seebeck coefficient against doping and temperature", "of": {"carriers": "holes"}, "method": {"name": "Boltzmann equation at a constant relaxation time, on HSE06's bands with spin–orbit coupling, as our own script fitted them to its levels and r²SCAN's", "program": "The DFT code and BoltzTraP2 26.3.1", "known_error": "In our only tests with gaps over 1 eV in r²SCAN, on three oxides and TiCoSb, whose gaps reach 2.2 eV, it fell short of all 14 measured coefficients, typically by a third. Our checks add no k-points between the lines that a note describes, so a value can occasionally be off by several times what they show, above all where many bands cross near an edge, as in a supercell."}, "notes": ["Each mass is that of one parabolic band with as many holes and the same conductivity or Seebeck coefficient.", "The values without an axis are for grains of all orientations side by side.", "While one sign of carrier conducts, the coefficient depends on how the relaxation time changes with energy, and not on its length. The second set of values has scattering in proportion to the density of states, which in doped crystals missed measurements by more, nearly always falling short, and sometimes had the wrong sign.", "Doping only moves the Fermi level in the static crystal's bands, which is crude at 10²¹ per cm³. Phonon drag and polarons are left out, and whether the crystal can be so doped or so heated isn't calculated.", "The remaining notes are on the crystal's structure and ground state.", "r²SCAN+rVV10 puts Cu's and Ag's filled d levels too high, so such a compound's gap is typically 0.6 to 1.1 eV too narrow, and can close."], "caution": "Some of these results are doubtful; see the notes after them.", "values": {"net_doping_per_cm3": [1e+18, 1e+19, 1e+20, 1e+21], "seebeck_coefficient_microvolt_per_K": {"300 K": [732, 534, 337, 148], "600 K": [803, 605, 407, 212], "900 K": [831, 633, 435, 236]}, "seebeck_coefficient_with_scattering_by_density_of_states_microvolt_per_K": {"300 K": [696, 498, 304, 138], "600 K": [810, 612, 415, 228], "900 K": [851, 652, 454, 258]}, "seebeck_coefficient_by_axis_microvolt_per_K": {"a": {"300 K": [739, 540, 343, 156], "600 K": [812, 614, 416, 221], "900 K": [839, 640, 442, 243]}, "b": {"300 K": [708, 509, 311, 113], "600 K": [761, 562, 364, 165], "900 K": [789, 590, 392, 192]}, "c": {"300 K": [null, null, null, null], "600 K": [null, null, null, null], "900 K": [null, null, null, null]}}, "conductivity_over_relaxation_time_1e18_per_ohm_m_s": {"300 K": [0.0048, 0.047, 0.47, 3.9], "600 K": [0.0035, 0.035, 0.35, 3.3], "900 K": [0.0031, 0.031, 0.31, 3.0]}, "conductivity_over_relaxation_time_by_axis_1e18_per_ohm_m_s": {"a": {"300 K": [0.011, 0.11, 1.1, 9.1], "600 K": [0.0085, 0.085, 0.85, 8.1], "900 K": [0.0078, 0.078, 0.78, 7.6]}, "b": {"300 K": [0.0024, 0.024, 0.24, 1.8], "600 K": [0.0014, 0.014, 0.14, 1.2], "900 K": [0.00098, 0.0098, 0.097, 0.87]}, "c": {"300 K": [null, null, null, null], "600 K": [null, null, null, null], "900 K": [null, null, null, null]}}, "fermi_level_below_the_valence_band_top_eV": {"300 K": [-0.17, -0.11, -0.04, 0.03], "600 K": [-0.38, -0.26, -0.14, -0.01], "900 K": [-0.61, -0.43, -0.25, -0.06]}, "conductivity_mass_in_electron_masses": {"300 K": [5.9, 5.9, 6.1, 7.2], "600 K": [8.0, 8.0, 8.0, 8.6], "900 K": [9.1, 9.1, 9.1, 9.5]}, "seebeck_mass_in_electron_masses": {"300 K": [6.4, 6.4, 6.3, 6.0], "600 K": [5.5, 5.5, 5.5, 5.3], "900 K": [4.6, 4.6, 4.5, 4.3]}, "highest_power_factor_over_relaxation_time_1e10_W_per_m_K2_s": {"300 K": 8.9, "600 K": 15, "900 K": 17}, "doping_at_that_power_factor_per_cm3": {"300 K": 7e+20, "600 K": 1e+21, "900 K": 1e+21}, "seebeck_coefficient_at_that_power_factor_microvolt_per_K": {"300 K": 180, "600 K": 212, "900 K": 236}, "gap_of_these_bands_eV": 2.82}, "structure": {"cell": {"a": 5.208, "b": 8.713, "c": 13.472}, "sites": [["Cs", "4a", 0.1633, 0.0713, 0.3353], ["Cu", "4a", 0.0338, 0.1423, 0.0623], ["S", "4a", 0.0682, 0.568, 0.9239], ["S", "4a", 0.1212, 0.706, 0.5926], ["S", "4a", 0.1506, 0.3597, 0.8486], ["S", "4a", 0.1818, 0.9007, 0.0963]], "relaxed_in": "r²SCAN+rVV10", "starting_structure": "a measured one from the Crystallography Open Database"}, "ground_state": {"method": "r²SCAN+rVV10", "program": "dft", "energy_above_hull_meV_per_atom": 5, "magnetic_order": "none"}, "notes_on_the_results": {"notes": ["The holes are so heavy that they may hop rather than move in bands, which the calculation assumes.", "The bands are r²SCAN's, corrected by a fit to HSE06's own levels at 34 k-points. Near the edges the fit misses a point that is left out of it by about 6 meV, on average.", "The bands have a gap of 2.82 eV, against a gap of 1.97 eV in r²SCAN with spin–orbit coupling.", "The sums count the calculated bands' states within 1.2 eV of the band edges, with BoltzTraP2's limit on the Fermi function's argument (fd._FD_XMAX) set to 60. For the second set, our script finds the mean squared velocity at each energy in bins of 0.005 meV, on up to eight randomly shifted k-meshes.", "BoltzTraP2 interpolated the bands from 377 k-points that symmetry leaves distinct, and misses further points near the edges by about 2 meV. The crystal's lattice planes lie up to 13.5 Å apart, so each k-point near a band edge was put on a line of 16 across the zone, at right angles to those planes. As a check, the sums were repeated with lines of half as many, and with a Fourier series that is smoother from one line to the next, each time with other random shifts. That changes the given tables of Seebeck coefficients and conductivities by 2% or less, with a coefficient's size taken as at least 86 μV/K and at most 500. Any that it changes by over 5%, or doesn't give, is null, as is an axis's coefficient wherever its conductivity is. So is any mass or power factor that rests on one, or itself changes by over 10%, or whose best doping isn't settled.", "The highest power factor is sought among the dopings of 10¹⁷ to 10²¹ per cm³ that give the coefficient the carriers' own sign, and leave the Fermi level within 0.5 eV of the gap. At 600 and 900 K it is still rising at one of those limits."]}, "run_times": {"this_property": ["r²SCAN single point (24 atoms, 16 k-points): 16 s on 4 vCPUs (AMD EPYC).", "r²SCAN single point (24 atoms, 60 k-points): 18 s on 16 vCPUs (AMD EPYC).", "r²SCAN single point with band energies, 3 runs (24 atoms, 16 k-points): from 12 s (bands at 19 k-points) to 35 s (bands at 48 k-points) on 16 vCPUs (AMD EPYC), summing to 64 s.", "r²SCAN+SOC single point with band energies, 7 runs (24 atoms, 16 k-points): from 18 s (bands at 4 k-points) to 3.7 min (bands at 57 k-points) on 16 vCPUs, summing to 11 min.", "Gaussian-process model of a hybrid's correction to the bands, 3 runs: 1 to 2 s each on 4 vCPUs (Intel Xeon), summing to 4 s.", "HSE06+SOC single point with band energies, 4 runs (24 atoms, 6 k-points, light settings): from 4.8 min (bands at 6 k-points) to 8.8 min (bands at 9 k-points) on 32 vCPUs (Intel Xeon), summing to 26 min.", "r²SCAN+SOC single point with band energies, 4 runs (24 atoms, 16 k-points, bands at 72 k-points): 4.2 to 7.3 min each on 16 vCPUs (Intel Xeon), summing to 23 min.", "BoltzTraP2, band interpolation and Boltzmann transport, 3 runs (24 atoms, 48 bands): from 45 s (211 irreducible k-points) to 50 s (377 irreducible k-points) on 4 vCPUs (AMD EPYC), summing to 2.4 min.", "Together these used 23 vCPU-hours."]}}